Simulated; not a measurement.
{"formula": "Bi", "space_group": "I4/mmm", "property": "relaxed structure and formation energy", "method": {"name": "r²SCAN+rVV10", "program": "dft", "known_error": "On layered crystals in our tests, it missed measured formation enthalpies by 0.08 eV per atom and volumes by 1.9% on average. Its competing phases and elements may have used any of our builds. Put on one zero, their energies agreed within 0.13 meV per atom in nine of ten, but about one magnetic run in fifty ended in another state."}, "notes": ["The hull is built from a list of measured and predicted phases of these elements, in the same method. Most of those were relaxed by a learned potential and then loosely by DFT, which in a few left the potential's cell as it was.", "Without spin–orbit coupling, which lowers free atoms of Tl, Pb, Bi and Po, the cohesive energy is too high.", "The states at the Fermi level are averaged over about 0.1 eV.", "The formation energy is relative to rhombohedral Bi."], "caution": "Some of these results are doubtful; see the notes after them.", "values": {"formation_energy_eV_per_atom": 0.078, "energy_above_hull_meV_per_atom": 79, "cohesive_energy_eV_per_atom": 2.47, "band_gap_eV": 0.0, "states_at_fermi_level_per_eV_per_atom": 0.48, "unenhanced_sommerfeld_coefficient_mJ_per_K2_per_mol_of_atoms": 1.14, "density_g_per_cm3": 10.35, "volume_Å3_per_atom": 33.53, "magnetic_order": "none", "formation_energy_with_spin_orbit_eV_per_atom": 0.082, "band_gap_with_spin_orbit_eV": 0.0, "states_at_fermi_level_with_spin_orbit_per_eV_per_atom": 0.66, "dimensions_of_bonding": 2, "is_polar": false, "nearest_neighbours_Å": {"Bi–Bi": 3.05}, "neighbours": {"Bi": "5 Bi (1 at 3.05 and 4 at 3.25 Å) [square pyramid]"}}, "measured": ["Measured on Bi (R-3m): Sommerfeld coefficient 0.008 mJ/(K²·mol of atoms).", "Measured on Bi (phase not stated): band gap 0.8 eV (monolayer, planar honeycomb bonded to SiC(0001), topologically nontrivial gap).", "Measured on Bi (R-3m): cohesive energy 50 kcal/mol, or 2.17 eV per atom (298 K).", "Measured on Bi (R-3m): cohesive energy 47.8 kcal/mol (enthalpy of sublimation).", "Measured on Bi (R-3m): cohesive energy 207.1 kJ/mol (sublimation enthalpy at 298 K).", "Measured on Bi (rhombohedral, R-3m): density 9803 kg/m³.", "Measured on Bi (R-3m): density 9747 kg/m³.", "Measured on Bi (R-3m): volume 35.07 Å³/atom (78 K, diffraction).", "Measured on Bi (R-3m): volume 35.38 Å³/atom (diffraction)."], "structure": {"cell": {"a": 3.253, "c": 12.673}, "sites": [["Bi", "4e", 0, 0, 0.1202]], "relaxed_in": "r²SCAN+rVV10", "before_relaxation": {"source": "a calculated one from the Open Quantum Materials Database", "space_group": "Fmmm", "cell": {"a": 4.093, "b": 5.202, "c": 12.583}, "sites": [["Bi", "8i", 0, 0, 0.1237]]}}, "notes_on_the_results": {"notes": ["DFT reaches this structure both by itself and after a learned potential has taken the relaxation's first steps. No distortion of lower symmetry was looked for, except any that an order of spins or orbitals brings, so the crystal may be unstable against one.", "The values with spin–orbit coupling rest on a further run, with no atom moved. All the others leave it out. The coupling's change in the states at the Fermi level is only rough, above all near a band's edge, since its tetrahedra aren't corrected for the bands' curvature.", "The crystal's relaxation began in space group Fmmm with 2 atoms in the primitive cell, and ended within 0.03 Å of the higher symmetry of space group I4/mmm.", "The strongest bonds, judged by their lengths, form layers, and the shortest contact between those is Bi–Bi at 4.02 Å.", "The crystal lies 79 meV per atom above another structure of this formula, a measured one (COD 9009658) in space group R-3m. That structure has a formation energy of 0.000 eV per atom and 35.3 Å³ per atom, and is listed with 2 atoms in its primitive cell. On its own mesh of k-points, that structure's gap is zero in r²SCAN+rVV10.", "No moments survive from a start with parallel spins.", "Spin–orbit coupling's change in the states at the Fermi level is so large that it may come from a sharp peak in the density of states, and is then unreliable."]}, "run_times": {"relaxation_and_ground_state": ["The learned potential PET-MAD, first guess at the structure, which DFT may not use (2 atoms): 16 s on 4 vCPUs (AMD EPYC).", "r²SCAN+rVV10 single point, 2 runs (2 atoms, 135 k-points, spin-polarised): 8 to 9 s each on 4 vCPUs (Intel Xeon).", "r²SCAN+rVV10 relaxation, 3 runs (2 atoms): from 21 s (576 k-points, 6 steps) to 43 s (1,296 k-points, 9 steps) on 4 vCPUs (Intel Xeon), summing to 85 s.", "r²SCAN+rVV10 relaxation, 2 runs (2 atoms, 6 steps): 7 s (1,512 k-points) and 10 s (3,087 k-points) on 16 vCPUs (AMD EPYC).", "r²SCAN+rVV10 single point with band energies (2 atoms, 675 k-points, bands at 507 k-points): 15 s on 4 vCPUs (Intel Xeon).", "r²SCAN+rVV10 single point with density of states (2 atoms, 1,944 k-points): 13 s on 4 vCPUs (Intel Xeon).", "r²SCAN+rVV10+SOC single point with density of states (2 atoms, 1,944 k-points): 10 s on 16 vCPUs (AMD EPYC).", "Together these used 17 vCPU-minutes."]}}